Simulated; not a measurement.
{"formula": "YPdPt4Al2", "space_group": "I4/mmm", "property": "electric field gradients and quadrupole couplings", "method": {"name": "r²SCAN", "program": "our DFT code", "known_error": "These runs use's own PAW data, which differ from the ground state's."}, "notes": ["The gradients are for atoms at rest. Vzz is the tensor's principal value of largest size. A coupling is the size of eQVzz/h, for the isotope's tabulated quadrupole moment Q (Stone, IAEA, INDC(NDS)-0833, 2021).", "Spin–orbit coupling is left out, which can move the gradients at and beside Pt. In our tests it moved some heavy elements' by next to nothing, and Bi's in Bi₂Se₃ by over half.", "We haven't compared a gradient at Pt with measurement, so the known error doesn't cover it."], "caution": "Some of these results are doubtful; see the notes after them.", "values": {"sites": {"Y": {"Vzz_1e21_V_per_m2": -2.03, "asymmetry": 0.0}, "Pd": {"Vzz_1e21_V_per_m2": -10.0, "asymmetry": 0.0, "isotope": "105Pd", "quadrupole_coupling_size_MHz": 160, "highest_NQR_line_MHz": 47.9}, "Pt": {"Vzz_1e21_V_per_m2": 8.23, "asymmetry": 0.82, "Vzz_axis": "along c"}, "Al": {"Vzz_1e21_V_per_m2": -0.57, "asymmetry": 0.0, "isotope": "27Al", "quadrupole_coupling_size_MHz": 2.04, "highest_NQR_line_MHz": 0.611}}}, "structure": {"cell": {"a": 4.09, "c": 15.087}, "sites": [["Y", "2a", 0, 0, 0], ["Pd", "2b", 0, 0, 0.5], ["Pt", "8g", 0, 0.5, 0.1442], ["Al", "4e", 0, 0, 0.2525]], "relaxed_in": "r²SCAN", "starting_structure": "a calculated one, made by putting other elements into a structure from the Materials Project or the Crystallography Open Database and relaxing it with the learned potential PET-OMat"}, "ground_state": {"method": "r²SCAN", "program": "our DFT code", "energy_above_hull_meV_per_atom": 0, "magnetic_order": "none"}, "notes_on_the_results": {"notes": ["By Löwdin's projections in our DFT code, Pt's d orbitals hold 9.06 electrons, and dxy + dx²−y² − (dxz + dyz)/2 − dz² is −0.05, with z along the axis of Vzz. These counts move charge from anions to cations, so they compare only between sites with like neighbours, and to about 0.03 electron. A positive imbalance makes Vzz more positive, but uneven p orbitals, which aren't counted, often outweigh it.", "The gradient at Pd and Pt is what is left of large parts that cancel. In our repeats of gradients over 0.3 × 10²¹ V/m² that passed our other checks, our DFT code's and VASP's sizes differed by over a quarter at 3 of 36 sites of Pd.", "At Y, Pd and Al, a coarser mesh of k-points may change the gradient by up to a quarter, or by 0.04 × 10²¹ V/m² where it is small.", "Where the asymmetry is near 1, Vzz's sign and axis say little."]}, "run_times": {"this_property": ["Our DFT code, r²SCAN single point with electric field gradients (8 atoms, 3,087 k-points): 31 s on 4 vCPUs (Intel Xeon).", "Our DFT code, r²SCAN single point with electric field gradients on a coarser k-mesh as a check (8 atoms, 1,728 k-points): 50 s on 4 vCPUs (Intel Xeon).", "Our DFT code, r²SCAN single point (8 atoms, 800 k-points): 22 s on 4 vCPUs (AMD EPYC).", "Together these used 6.9 vCPU-minutes."]}}